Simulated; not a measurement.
{"formula": "C24H20BRb", "space_group": "I-42m", "property": "piezoelectric response", "method": {"name": "r²SCAN+rVV10, from the Berry phases and stresses of strained cells, the Born charges and the vibrations at Γ, at 0 K, with the response to a field in r²SCAN", "program": "dft", "known_error": "In our tests of r²SCAN on three crystals like wurtzite, d₃₃ was 2 to 20% from the measured one, and a soft crystal's coefficients, or those whose electrons' and atoms' parts largely cancel, can be much further off."}, "notes": ["The H nuclei's zero-point motion is left out, and can change the response greatly where a hydrogen bond is short or a group of atoms turns easily.", "The coefficients are the independent ones of one domain, in Voigt's notation, with x along a and y in the plane of a and b. e is for a held strain, and d for a free crystal. Both change sign in the inverted crystal.", "The remaining notes are on the crystal's structure and ground state.", "The gap in r²SCAN+rVV10 is typically 20 to 30% too narrow, by our tests."], "caution": "Some of these results are doubtful; see the notes after them.", "structure": {"cell": {"a": 11.008, "c": 7.984}, "sites": [["Rb", "2a", 0, 0, 0], ["B", "2b", 0, 0, 0.5], ["C", "8i", 0.0824, 0.0824, 0.3729], ["C", "8i", 0.2096, 0.2096, 0.1164], ["C", "16j", 0.0395, 0.1926, 0.3065], ["C", "16j", 0.1014, 0.2554, 0.1812], ["H", "8i", 0.2571, 0.2571, 0.0168], ["H", "16j", 0.0459, 0.2292, 0.6482], ["H", "16j", 0.0644, 0.3398, 0.1328]], "relaxed_in": "r²SCAN+rVV10", "starting_structure": "a measured one from the Crystallography Open Database"}, "values": {"largest_longitudinal_e_C_per_m2": 0.03, "largest_longitudinal_d_pC_per_N": null, "largest_shear_d_pC_per_N": null, "size_of_hydrostatic_d_pC_per_N": 0.0, "largest_longitudinal_g_mV_m_per_N": null, "largest_thickness_coupling_k2_percent": 0.2, "largest_shear_thickness_coupling_k2_percent": null, "largest_clamped_film_e31f_C_per_m2": 0.05, "largest_harvesting_figure_GPa": 0.09, "e_C_per_m2": {"e14": 0.04, "e36": 0.01}, "d_pC_per_N": null, "elastic_constants_GPa": {"C11": 13.3, "C12": 8.4, "C13": 6.6, "C33": 22.6, "C44": 4.0, "C66": 8.8}}, "ground_state": {"method": "r²SCAN+rVV10", "program": "dft", "energy_above_hull_meV_per_atom": 133, "magnetic_order": "none"}, "notes_on_the_results": {"notes": ["Strain coefficients, for a free crystal, as calculated but too unsure to count: d₁₄ = 9.2 and d₃₆ = 1.5 pC/N.", "The longitudinal e is largest in size along (x, y, z) = (0.58, 0.58, 0.58), at +0.03 C/m². Of that, −0.01 comes from the electrons with the atoms held, and +0.04 from the atoms' shifts.", "A plate's most nearly longitudinal thickness vibration has a coupling k² of up to 0.2%, with the plate's normal along (x, y, z) = (0.57, 0.57, 0.60). Along it, the static permittivity with the cell held is 3.0, and the stiffness against stretching is 18 GPa. A shear thickness vibration's k² is too unsure to count as a result, since a small error in the forces would change it by more than a quarter.", "In a film that its substrate holds in the plane, the transverse coefficient e₃₁,f, which is the charge on its faces for a stretch in the plane, is up to 0.05 C/m² in size, with the film's normal along (x, y, z) = (0.63, 0.63, 0.45). The harvesting figure e₃₁,f²/ε is up to 0.09 GPa, with the normal along (x, y, z) = (0.63, 0.63, 0.45), where the film's relative permittivity is 3.0.", "The strain coefficients d are too unsure to count one by one, since together they would change by more than a quarter with C₁₁, C₂₂, … C₆₆ each 1 GPa stiffer and the vibrations stiffer by their likely error. Most of that change comes from the vibrations, the lowest of which is at 69 cm⁻¹. So stiffened, the largest longitudinal d would be 2.2 pC/N, a plate's largest voltage coefficient g would be 85.3 mV m/N and the largest shear coefficient would be 5.2 pC/N. The crystal isn't polar, so an equal pressure on all sides gives no polarisation.", "No total e here reaches 0.1 C/m², and two programs' values can differ by 0.02 C/m², so e and the figures that follow from it are rough.", "Those oversensitive figures came out as follows: the shear k² 1.3%, the largest longitudinal d 3.8 pC/N, a plate's largest g 145.5 mV m/N and the largest shear coefficient 9.2 pC/N."]}, "run_times": {"this_property": ["r²SCAN+rVV10 finite-difference Γ-point phonons with their ground state (46 atoms, 3×3×3 k-mesh): 2.2 min on 16 vCPUs (AMD EPYC).", "r²SCAN DFPT permittivity and Born charges with their ground state (46 atoms, 3×3×3 k-mesh, further k-points of its own for the field's response): 17 s on 16 vCPUs (AMD EPYC).", "r²SCAN+rVV10 single point with Berry-phase polarisation, 5 runs (46 atoms, 4×4×4 k-mesh): 6 to 23 s each on 16 vCPUs, summing to 61 s.", "Together these used 56 vCPU-minutes."]}}